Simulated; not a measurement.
{"formula": "NiMo3S4", "space_group": "P-1", "property": "electric field gradients and quadrupole couplings", "method": {"name": "r²SCAN", "program": "our DFT code", "known_error": "In our tests on 74 crystals, none a known magnet or with a U, 83 quadrupole couplings lay typically 10% from the measured ones, but small ones can be far off, and in four salts with nearly degenerate d orbitals Fe's Mössbauer splittings were mostly 1.6 to 3 times too large."}, "notes": ["The gradients are for atoms at rest. Vzz is the tensor's principal value of largest size. A coupling is the size of eQVzz/h, for the isotope's tabulated quadrupole moment Q (Stone, IAEA, INDC(NDS)-0833, 2021). A site's number counts its element's sites in the structure's order.", "The gradient at Ni is less sure than the known error says. In our repeats of gradients over 0.3 × 10²¹ V/m² that passed our other checks, our DFT code's and VASP's sizes differed by over a quarter at 17 of 48 sites of Ni and 12 of 44 of Ir, against 4% of all others.", "The gradients are those of the magnetic state, whose order, uneven filling of the orbitals or slight distortion can give a site a gradient or an asymmetry that the structure's symmetry forbids. Where it makes a site's atoms differ, the largest is given. An NQR line leaves out the hyperfine field of that order, which would split it.", "The remaining notes are on the crystal's structure and ground state.", "Without a U, r²SCAN can turn an insulating sulfide or selenide with moments into a metal, as r²SCAN did GaV₄S₈ in our tests, though most such metals had no gap in HSE06 either.", "r²SCAN can give a metal moments that are too large, or that the real one lacks, and can choose the wrong order."], "caution": "Some of these results are doubtful; see the notes after them.", "values": {"sites": {"Ni": {"Vzz_1e21_V_per_m2": -6.08, "asymmetry": 0.52, "isotope": "61Ni", "quadrupole_coupling_size_MHz": 23.8, "highest_NQR_line_MHz": 12.4}, "Mo1": {"Vzz_1e21_V_per_m2": -3.42, "asymmetry": 0.84, "isotope": "95Mo", "quadrupole_coupling_size_MHz": 1.82, "highest_NQR_line_MHz": 0.494}, "Mo2": {"Vzz_1e21_V_per_m2": 3.07, "asymmetry": 0.91, "isotope": "95Mo", "quadrupole_coupling_size_MHz": 1.63, "highest_NQR_line_MHz": 0.438}, "Mo3": {"Vzz_1e21_V_per_m2": 4.67, "asymmetry": 0.94, "isotope": "95Mo", "quadrupole_coupling_size_MHz": 2.48, "highest_NQR_line_MHz": 0.663}, "S1": {"Vzz_1e21_V_per_m2": 2.67, "asymmetry": 0.85, "Vzz_axis": "at 42° to its shortest bond (to Mo)", "isotope": "33S", "quadrupole_coupling_size_MHz": 4.48, "highest_NQR_line_MHz": 2.49}, "S2": {"Vzz_1e21_V_per_m2": -4.76, "asymmetry": 1.0, "isotope": "33S", "quadrupole_coupling_size_MHz": 7.99, "highest_NQR_line_MHz": 4.61}, "S3": {"Vzz_1e21_V_per_m2": -4.04, "asymmetry": 0.08, "Vzz_axis": "at 77° to its shortest bond (to Ni)", "isotope": "33S", "quadrupole_coupling_size_MHz": 6.77, "highest_NQR_line_MHz": 3.39}, "S4": {"Vzz_1e21_V_per_m2": -5.58, "asymmetry": 0.91, "Vzz_axis": "at 76° to its shortest bond (to Ni)", "isotope": "33S", "quadrupole_coupling_size_MHz": 9.37, "highest_NQR_line_MHz": 5.29}}}, "structure": {"cell": {"a": 6.422, "b": 6.539, "c": 6.501, "alpha": 97.26, "beta": 97.45, "gamma": 92.62}, "sites": [["Ni", "2i", 0.1554, 0.4083, 0.4415], ["Mo", "2i", 0.2239, 0.0441, 0.908], ["Mo", "2i", 0.4076, 0.7203, 0.0354], ["Mo", "2i", 0.4592, 0.0982, 0.2836], ["S", "2i", 0.1413, 0.8812, 0.2168], ["S", "2i", 0.197, 0.6904, 0.6906], ["S", "2i", 0.2709, 0.3756, 0.1252], ["S", "2i", 0.3615, 0.2193, 0.6379]], "relaxed_in": "r²SCAN", "starting_structure": "a calculated one from the Alexandria database"}, "ground_state": {"method": "r²SCAN", "program": "our DFT code", "energy_above_hull_meV_per_atom": 45, "magnetic_order": "antiferromagnetic"}, "notes_on_the_results": {"notes": ["By Löwdin's projections, S2's p orbital along the axis of Vzz holds 1.61 electrons, and the two across it 1.53 each on average; S3's p orbital along the axis of Vzz holds 1.56 electrons, and the two across it 1.48 each on average; S4's p orbital along the axis of Vzz holds 1.59 electrons, and the two across it 1.47 each on average. These counts move charge from anions to cations, so they compare only between sites with like neighbours, and to about 0.03 electron. In our tests an imbalance of under 0.2 electron followed the gradient poorly.", "At Ni, Mo1, Mo2 and Mo3, a coarser mesh of k-points may change the gradient by up to a quarter, or by 0.04 × 10²¹ V/m² where it is small.", "Where the asymmetry is near 1, Vzz's sign and axis say little."]}, "run_times": {"this_property": ["Our DFT code, r²SCAN single point with electric field gradients, 2 runs (32 atoms, spin-polarised): 71 s (112 k-points) and 3.0 min (192 k-points) on 16 vCPUs.", "Our DFT code, r²SCAN single point (32 atoms, 168 k-points, spin-polarised): 89 s on 16 vCPUs (AMD EPYC).", "Together these used 90 vCPU-minutes."]}}